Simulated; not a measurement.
{"material": "P-3m1 Sc₂C(01-11) on I4/mmm WSi₂(001)", "family": "joints between two conductors", "design": {"substrate": "WSi2", "film": "Sc2C", "fit": 1}, "method": "One abrupt interface between two stoichiometric slabs in vacuum, at 0 K, with the film strained to the substrate. Indices are on the axes of each space group's standard setting. Each crystal was relaxed beforehand in r²SCAN+rVV10 in VASP. The learned potential PET-MAD ranked its faces and endings, and with D3 chose the arrangement, and but for magnetic metals and some other magnets set the film's thinning and inner displacements and each slab's far face, which DFT holds as they are. r²SCAN+rVV10 in our DFT code (PAW, 480 eV, dipole correction) relaxed up to 6 Å on each side of the interface, and the same atoms of each slab alone, for up to three pairs of endings. The values are those of the pair with the highest work of separation less the cost of its two cuts, which is the potential's less what the bare slabs gain in DFT.", "check_against_measurements": {"summary": "The works were compared with published values for 30 pairs. The 6 pairs of solid elements, whose values rest on estimated surface energies, were 0.27 J/m² off (root mean square), but the 24 of a metal on a carbide, nitride or boride, mostly measured as liquid drops and then raised by 28% (the median by which the solid metals' calculated surface energies exceed their liquids' measured surface tensions), were 1.3 J/m² too high on average, and their differences hardly beat predicting none (1.15 against 1.26 J/m²). The work functions of 41 faces, nearly all of elements, were 0.31 eV off, and 0.11 eV too low on average. Works between other compounds, and the distance, are unchecked. About a fifth of the library was added after this comparison: most of its magnets, ordered alloys and semimetals, every crystal of over 24 atoms, and those with Pr, Nd or a noble gas.", "properties": {"work of separation": {"bar": "missed, with an error in a change of 1.18 J/m², against a bar of 0.45 and 1.44 for predicting no change", "least_change_taken_as_resolved": "1.45 J/m²"}, "contact potential": {"bar": "missed, with an error in a change of 0.41 eV, against a bar of 0.30 and 0.82 for predicting no change", "least_change_taken_as_resolved": "0.45 eV"}}}, "warnings": ["Nothing tests how far the two crystals would react in time, or whether this interface could be grown. Other faces, endings or oxygen contents can give very different values."], "caution": "Some of these results are doubtful; see the notes after them.", "substrate": {"formula": "WSi2", "space_group": "I4/mmm", "lattice_lengths_A": [3.204, 3.204, 7.795], "face": "(001)", "cells_in_the_ending": 1, "outer_planes_before_relaxing": "Si, W at 1.3 Å, Si at 2.6 Å", "on_the_relaxed_bare_face": "each element's outermost atom lies at a depth of 0.0 Å for Si and 1.2 Å for W", "bare_work_function_eV": 4.63}, "film": {"formula": "Sc2C", "space_group": "P-3m1", "lattice_lengths_A": [3.322, 3.322, 5.645], "face": "(01-11)", "cells_in_the_ending": 1, "outer_planes_before_relaxing": "ScC, Sc at 0.6 Å, ScC at 2.7 Å", "on_the_relaxed_bare_face": "each element's outermost atom lies at a depth of 0.0 Å for Sc and 0.3 Å for C", "note": "The lattice lengths are the unstrained crystal's, and the bare levels the strained film's.", "bare_work_function_eV": 3.2}, "fit": "4 cells of Sc₂C(01-11) on 8 of WSi₂(001), with [1-213] along [100], in 82.1 Å² and 132 atoms; the film is strained by −0.2% and −2.2% in the plane and +1.0% along its normal", "values": {"work_of_separation_J_per_m2": 3.71, "shortest_distance_across_A": 1.81, "contact_potential_eV": -1.42}, "standard_errors": {}, "definitions": {"work_of_separation_J_per_m2": "The energy to part the interface into two relaxed slabs, with the film still strained.", "shortest_distance_across_A": "The shortest distance between an atom of the substrate and one of the film.", "contact_potential_eV": "The film's work function less the substrate's, on the bare faces that join."}, "search": ["the learned potential PET-MAD, with D3's dispersion, relaxed 32 placings, and has a work of separation of 3.64 J/m² for this one", "WSi₂ ends, before relaxing and in one cell of its face, in Si, W at 1.3 Å, Si at 2.6 Å", "Sc₂C ends, before relaxing and in one cell of its face, in ScC, Sc at 0.6 Å, ScC at 2.7 Å"], "other_endings": [], "bonding": "shortest distance across 1.81 Å (C–Si, the film's atom first); contacts within 1.17 times their covalent radii and 0.7 Å of both atoms' shortest: C–Si 4.9 per nm² at 1.81–1.92 Å, Sc–Si 14.6 per nm² at 2.52–3.14 Å, Sc–W 4.9 per nm² at 3.05–3.50 Å", "structure": {"cell_A": [[-6.407, 0.0, 0.0], [-3.204, -12.814, 0.0], [0.0, 0.0, 35.84]], "symbols": "Si W Si Si W Si Si W Si Si W Si Si W Si Si W Si Si W Si Si W Si Si W Si Si W Si Si W Si Si W Si Si W Si Si W Si Si W Si Si W Si Si W Si Si W Si Si W Si Si W Si Si W Si Si W Si Si W Si Si W Si Sc C Sc Sc C Sc Sc C Sc Sc C Sc Sc C Sc Sc C Sc Sc C Sc Sc C Sc Sc C Sc Sc C Sc Sc C Sc Sc C Sc Sc C Sc Sc C Sc Sc C Sc Sc C Sc Sc C Sc Sc C Sc Sc C Sc Sc C Sc", "substrate_atoms": 72, "positions_from_the_learned_potential_A": [[-4.8, -8.01, 6.6], [-6.4, -9.61, 7.88], [-4.8, -8.01, 9.13], [-6.41, -9.61, 10.43], [-4.81, -8.01, 11.72], [-6.4, -9.61, 13.01], [-4.84, -8.02, 14.32], [-6.42, -9.6, 15.58], [-4.79, -8.08, 16.9], [-4.8, -4.81, 6.6], [-6.4, -6.41, 7.88], [-4.8, -4.81, 9.13], [-6.41, -6.41, 10.43], [-4.81, -4.81, 11.72], [-6.42, -6.4, 13.03], [-4.84, -4.8, 14.37], [-6.5, -6.43, 15.62], [-4.87, -5.02, 16.9], [-4.8, -1.6, 6.6], [-6.4, -3.2, 7.88], [-4.8, -1.6, 9.13], [-6.41, -3.2, 10.43], [-4.81, -1.6, 11.72], [-6.4, -3.2, 13.05], [-4.81, -1.61, 14.37], [-6.4, -3.2, 15.71], [-4.48, -1.58, 17.02], [-8.0, -8.01, 6.6], [-3.2, -9.61, 7.88], [-8.01, -8.01, 9.13], [-3.2, -9.61, 10.43], [-8.01, -8.01, 11.72], [-3.2, -9.61, 13.0], [-8.01, -8.02, 14.32], [-3.18, -9.62, 15.55], [-8.15, -8.03, 16.94], [-1.6, -4.81, 6.6], [-3.2, -6.41, 7.88], [-1.6, -4.81, 9.13], [-3.2, -6.41, 10.43], [-1.6, -4.81, 11.72], [-3.22, -6.4, 13.01], [-1.59, -4.8, 14.38], [-3.27, -6.46, 15.55], [-1.98, -4.86, 17.02], [-1.6, -1.6, 6.6], [-3.2, -3.2, 7.88], [-1.6, -1.6, 9.13], [-3.2, -3.2, 10.43], [-1.6, -1.6, 11.72], [-3.2, -3.21, 13.03], [-1.57, -1.62, 14.35], [-3.21, -3.21, 15.59], [-1.48, -1.39, 16.84], [-4.8, -11.21, 6.6], [-3.2, -0.0, 7.88], [-4.8, -11.21, 9.13], [-3.2, -0.0, 10.43], [-4.81, -11.21, 11.72], [-3.19, -0.0, 13.01], [-4.78, -11.21, 14.32], [-6.35, -12.77, 15.55], [-4.69, -11.1, 16.87], [-8.0, -11.21, 6.6], [-6.4, -0.0, 7.88], [-8.01, -11.21, 9.13], [-6.41, -0.0, 10.43], [-8.01, -11.21, 11.72], [-6.39, -0.0, 13.02], [-7.98, -11.2, 14.31], [-9.52, -12.78, 15.58], [-7.96, -11.22, 16.94], [-3.42, -4.77, 29.24], [-1.68, -6.03, 28.92], [-6.99, -4.05, 28.7], [-1.8, -6.06, 26.69], [-7.11, -4.08, 26.46], [-5.23, -5.31, 26.17], [-7.33, -4.14, 24.21], [-5.45, -5.37, 23.89], [-4.37, -3.39, 23.58], [-5.6, -5.43, 21.64], [-4.49, -3.49, 21.35], [-2.57, -4.76, 21.15], [-4.71, -3.62, 19.11], [-4.01, -1.6, 18.88], [-6.88, -6.19, 18.75], [-2.62, -7.98, 29.24], [-7.29, -9.24, 28.92], [-6.19, -7.25, 28.7], [-7.4, -9.26, 26.69], [-6.3, -7.28, 26.46], [-4.43, -8.51, 26.17], [-6.53, -7.34, 24.21], [-4.65, -8.57, 23.89], [-3.57, -6.6, 23.58], [-4.87, -8.6, 21.6], [-3.72, -6.67, 21.29], [-8.26, -7.96, 21.09], [-3.61, -6.66, 18.94], [-2.31, -4.88, 18.92], [-6.45, -9.44, 18.67], [-8.23, -11.18, 29.24], [-6.49, -12.44, 28.92], [-5.39, -10.46, 28.7], [-6.6, -12.47, 26.69], [-5.5, -10.49, 26.46], [-3.63, -11.72, 26.17], [-5.73, -10.55, 24.21], [-3.85, -11.77, 23.89], [-2.77, -9.8, 23.58], [-4.17, -11.82, 21.63], [-3.04, -9.86, 21.3], [-7.62, -11.14, 21.05], [-3.17, -9.84, 18.96], [-8.17, -8.03, 18.85], [-6.0, -12.58, 18.63], [-4.22, -1.57, 29.24], [-2.48, -2.83, 28.92], [-1.39, -0.85, 28.7], [-2.6, -2.86, 26.69], [-1.5, -0.88, 26.46], [-6.03, -2.11, 26.17], [-1.72, -0.94, 24.21], [-6.25, -2.16, 23.89], [-5.17, -0.19, 23.58], [-6.48, -2.25, 21.66], [-5.51, -0.25, 21.35], [-3.62, -1.47, 21.06], [-5.86, -0.33, 19.07], [-7.82, -11.23, 18.83], [-1.81, -2.82, 18.89]], "relaxed_positions_A": [[-4.8, -8.01, 6.6], [-6.4, -9.61, 7.88], [-4.8, -8.01, 9.13], [-6.41, -9.61, 10.43], [-4.81, -8.01, 11.72], [-6.41, -9.61, 13.02], [-4.83, -8.03, 14.34], [-6.44, -9.61, 15.64], [-4.77, -8.2, 16.96], [-4.8, -4.81, 6.6], [-6.4, -6.41, 7.88], [-4.8, -4.81, 9.13], [-6.41, -6.41, 10.43], [-4.81, -4.81, 11.72], [-6.42, -6.39, 13.04], [-4.84, -4.79, 14.42], [-6.45, -6.55, 15.58], [-5.36, -5.07, 17.09], [-4.8, -1.6, 6.6], [-6.4, -3.2, 7.88], [-4.8, -1.6, 9.13], [-6.41, -3.2, 10.43], [-4.81, -1.6, 11.72], [-6.4, -3.21, 13.07], [-4.82, -1.6, 14.38], [-6.36, -3.15, 15.73], [-4.47, -1.6, 17.08], [-8.0, -8.01, 6.6], [-3.2, -9.61, 7.88], [-8.01, -8.01, 9.13], [-3.2, -9.61, 10.43], [-8.01, -8.01, 11.72], [-3.21, -9.61, 13.01], [-8.05, -8.03, 14.33], [-3.19, -9.65, 15.57], [-8.27, -8.04, 16.98], [-1.6, -4.81, 6.6], [-3.2, -6.41, 7.88], [-1.6, -4.81, 9.13], [-3.2, -6.41, 10.43], [-1.6, -4.81, 11.72], [-3.21, -6.38, 13.04], [-1.57, -4.82, 14.48], [-3.27, -6.45, 15.65], [-3.05, -4.76, 17.41], [-1.6, -1.6, 6.6], [-3.2, -3.2, 7.88], [-1.6, -1.6, 9.13], [-3.2, -3.2, 10.43], [-1.6, -1.6, 11.72], [-3.2, -3.22, 13.04], [-1.59, -1.61, 14.36], [-3.19, -3.15, 15.6], [-1.49, -1.37, 16.86], [-4.8, -11.21, 6.6], [-3.2, -0.0, 7.88], [-4.8, -11.21, 9.13], [-3.2, -0.0, 10.43], [-4.81, -11.21, 11.72], [-3.2, -0.01, 13.03], [-4.8, -11.22, 14.34], [-6.39, -12.75, 15.6], [-4.72, -11.06, 16.94], [-8.0, -11.21, 6.6], [-6.4, -0.0, 7.88], [-8.01, -11.21, 9.13], [-6.41, -0.0, 10.43], [-8.01, -11.21, 11.72], [-6.39, 0.0, 13.04], [-7.99, -11.2, 14.32], [-9.56, -12.77, 15.59], [-8.04, -11.23, 16.99], [-3.54, -4.79, 29.41], [-1.8, -6.05, 29.09], [-7.11, -4.07, 28.86], [-1.92, -6.08, 26.86], [-7.22, -4.1, 26.62], [-5.34, -5.33, 26.34], [-7.45, -4.16, 24.37], [-5.57, -5.38, 24.06], [-4.49, -3.41, 23.75], [-5.78, -5.47, 21.8], [-4.72, -3.48, 21.52], [-2.81, -4.74, 21.34], [-4.92, -3.6, 19.26], [-4.08, -1.59, 18.95], [-7.4, -6.03, 18.66], [-2.74, -7.99, 29.41], [-7.41, -9.25, 29.09], [-6.31, -7.27, 28.86], [-7.52, -9.28, 26.86], [-6.42, -7.3, 26.62], [-4.54, -8.53, 26.34], [-6.65, -7.36, 24.37], [-4.77, -8.59, 24.06], [-3.69, -6.61, 23.75], [-4.99, -8.65, 21.78], [-3.89, -6.71, 21.47], [-8.42, -7.95, 21.14], [-4.03, -6.69, 19.13], [-2.81, -4.78, 19.2], [-6.61, -9.35, 18.68], [-8.34, -11.19, 29.41], [-6.61, -12.46, 29.09], [-5.51, -10.47, 28.86], [-6.72, -12.48, 26.86], [-5.62, -10.5, 26.62], [-3.74, -11.73, 26.34], [-5.85, -10.56, 24.37], [-3.96, -11.79, 24.06], [-2.89, -9.82, 23.75], [-4.26, -11.84, 21.78], [-3.14, -9.88, 21.41], [-7.73, -11.16, 21.11], [-3.32, -9.87, 19.06], [-8.41, -8.0, 18.89], [-6.09, -12.54, 18.63], [-4.34, -1.58, 29.41], [-2.6, -2.84, 29.09], [-1.5, -0.86, 28.86], [-2.72, -2.87, 26.86], [-1.62, -0.89, 26.62], [-6.15, -2.12, 26.34], [-1.84, -0.95, 24.37], [-6.37, -2.18, 24.06], [-5.29, -0.2, 23.75], [-6.64, -2.25, 21.81], [-5.62, -0.26, 21.46], [-3.75, -1.49, 21.16], [-5.96, -0.36, 19.12], [-7.93, -11.22, 18.87], [-1.97, -2.81, 18.87]], "largest_force_eV_per_A": 0.058}, "notes_on_the_results": {"warnings": ["The joined cell has rearranged, moving an atom of Si in WSi₂ by 1.5 Å, and another search could end elsewhere."]}, "run_times": ["structure search with the learned potential PET-MAD and D3 (132 atoms): 164 s on 16 vCPUs (AMD EPYC).", "r²SCAN+rVV10 relaxation of a slab in our DFT code, 3 runs (60 to 132 atoms): 74 to 520 s each on 16 vCPUs (AMD EPYC).", "r²SCAN+rVV10 single point of a slab in our DFT code, 3 runs (60 to 132 atoms): 123 to 357 s each on 16 vCPUs (AMD EPYC, Intel Xeon)."]}